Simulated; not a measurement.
{"formula": "NaCa5O6", "space_group": "C2/m", "property": "band gap", "method": {"name": "HSE06, without phonons or spin–orbit coupling", "program": "dft", "known_error": "In our tests HSE06 and r²SCAN disagreed on which magnets are half-metals, as on Co₂MnSi and Co₂FeSi, and we have no test of one spin's gap against measurement."}, "notes": ["HSE06 exaggerates a metal's splitting of the spins, and can make a half-metal of one that really has no such gap, or no moments.", "The calculation keeps the crystal's symmetry, so it could miss a gap that needs orbitals or charges to order, or atoms to pair.", "The remaining notes are on the crystal's structure and ground state.", "r²SCAN can give a metal moments that are too large, or that the real one lacks, and can choose the wrong order."], "caution": "The crystal's structure or ground state is in some doubt; see the notes after the results.", "structure": {"cell": {"a": 5.873, "b": 10.175, "c": 5.863, "beta": 109.49}, "sites": [["Na", "2a", 0, 0, 0], ["Ca", "2d", 0, 0.5, 0.5], ["Ca", "4g", 0, 0.3331, 0], ["Ca", "4h", 0, 0.163, 0.5], ["O", "4i", 0.2594, 0, 0.7434], ["O", "8j", 0.2416, 0.3272, 0.7433]], "relaxed_in": "r²SCAN", "starting_structure": "a calculated one from the Alexandria database"}, "values": {"band_gap_eV": 0.0, "gap_of_one_spin_eV": 6.19}, "ground_state": {"method": "r²SCAN", "program": "dft", "energy_above_hull_meV_per_atom": 70, "band_gap_eV": 0.0, "magnetic_order": "ferromagnetic", "kind_of_order_is_decided_in_this_method": false}, "notes_on_the_results": {"notes": ["It is a half-metal in HSE06: the majority spin has a gap of 6.19 eV, with the Fermi level about 0.3 eV above the gap's lower edge.", "In r²SCAN it isn't a half-metal.", "The remaining notes are on the crystal's structure and ground state.", "The magnetic order is undecided, since the lowest states are too close to rank with confidence.", "The ground state's Fermi level lies about 0.3 eV below a gap of about 4.7 eV, with 1 hole between them for every 12 atoms. The crystal's carriers and moments are those of holes in its anions' p bands. A functional without exact exchange spreads such holes too far, and so can a hybrid on the same symmetric structure. A real crystal would probably trap them, on single anions or in bonds between two, and not be a magnetic metal."]}, "run_times": {"this_property": ["HSE06 single point with band energies (12 atoms, 100 k-points, bands at 12 k-points, spin-polarised): 98 s on 16 vCPUs (Intel Xeon)."]}}